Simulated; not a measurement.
{"material": "amorphous Al₅₀Ba₂₄Hf₁₈La₈ oxynitride with 22% N", "nominal_atomic_percent": {"Al": 21.51, "Ba": 10.33, "Hf": 7.74, "La": 3.44, "N": 12.53, "O": 44.44}, "how_its_cells_were_made": "The learned potential PET-MAD-S 1.6 cooled 6 melts of about 99 atoms (starting temperature 3500 to 4500 K) at 76 to 99 K/ps, with its pressure corrected to DFT's, to 45% of their starting temperature, and then to 300 K in a few ps. VASP, in r²SCAN+rVV10 without spin, then relaxed each glass's atoms and volume at 0 K. Springs kept the hot anions from pairing. So fast a quench leaves more disorder than a real glass has, and the composition may really crystallise or unmix.", "cell": "Number 5 of 6. One cell's values scatter about the glass's.", "atoms_in_the_cell": {"Al": 22, "Ba": 10, "Hf": 7, "La": 4, "N": 12, "O": 45}, "structure": {"method": "A learned potential's quench, last relaxed in r²SCAN+rVV10 by our DFT code.", "cubic_cell_side_angstrom": 11.438, "positions_angstrom": {"Al": [[3.33, 1.87, 8.01], [10.33, 3.84, 10.88], [6.29, 7.38, 11.43], [4.93, 2.61, 2.17], [10.4, 6.86, 7.1], [11.28, 2.16, 8.25], [9.27, 8.67, 4.21], [0.95, 4.85, 1.83], [6.88, 0.21, 1.21], [1.6, 10.9, 1.4], [2.07, 1.93, 3.04], [9.95, 3.53, 5.84], [9.05, 9.47, 1.1], [3.77, 7.33, 9.74], [4.44, 7.64, 6.57], [7.86, 10.02, 10.41], [4.2, 1.64, 5.02], [4.15, 11.27, 2.69], [1.5, 3.2, 5.77], [2.0, 8.12, 7.12], [3.85, 5.65, 0.66], [6.67, 8.14, 8.5]], "Ba": [[9.66, 10.0, 7.37], [6.58, 1.22, 8.08], [4.93, 4.62, 8.1], [4.19, 10.48, 10.49], [10.12, 0.76, 4.02], [6.39, 10.21, 4.74], [10.35, 0.94, 0.43], [2.34, 2.59, 11.15], [0.97, 5.94, 9.7], [3.97, 5.36, 3.77]], "Hf": [[0.43, 6.4, 4.76], [6.96, 3.06, 4.88], [9.1, 7.01, 10.19], [8.6, 4.6, 8.18], [1.5, 11.34, 7.15], [2.35, 9.72, 4.36], [0.21, 7.82, 1.92]], "La": [[8.34, 6.26, 2.33], [6.94, 3.67, 11.35], [7.33, 6.4, 5.76], [0.39, 9.48, 10.19]], "N": [[7.84, 6.64, 8.39], [9.75, 5.13, 9.77], [5.11, 2.85, 3.93], [1.6, 2.41, 7.51], [7.75, 8.51, 0.14], [9.65, 10.17, 10.8], [5.45, 7.93, 9.87], [9.82, 5.26, 6.46], [9.8, 8.41, 2.47], [3.92, 11.3, 4.48], [1.21, 7.94, 3.76], [3.17, 8.64, 5.8]], "O": [[11.27, 0.38, 8.12], [0.75, 6.91, 6.84], [9.01, 10.19, 4.97], [1.8, 11.43, 11.2], [2.49, 2.18, 4.72], [1.74, 3.46, 2.4], [2.9, 10.11, 2.26], [7.08, 4.09, 6.58], [7.69, 7.85, 4.01], [6.82, 11.39, 10.88], [0.98, 10.81, 5.31], [9.09, 3.18, 0.47], [6.38, 1.91, 1.42], [4.19, 2.41, 9.43], [10.85, 7.32, 11.4], [3.33, 7.2, 7.99], [11.36, 2.73, 5.26], [0.46, 9.64, 1.2], [5.62, 10.75, 2.0], [4.44, 2.23, 6.7], [6.93, 1.18, 5.58], [7.53, 5.97, 0.04], [3.23, 0.1, 8.12], [11.19, 5.78, 2.83], [10.39, 7.75, 8.65], [4.52, 4.01, 1.13], [10.1, 7.72, 5.51], [5.11, 6.76, 1.14], [4.96, 6.11, 5.93], [9.75, 2.78, 7.52], [0.92, 0.73, 2.43], [2.44, 8.29, 10.34], [2.26, 5.98, 1.44], [1.19, 9.49, 7.86], [7.48, 9.73, 8.72], [7.2, 3.46, 9.16], [1.71, 4.91, 5.19], [3.55, 1.42, 2.01], [3.59, 5.65, 10.35], [8.91, 2.98, 4.52], [0.31, 4.39, 0.29], [11.17, 2.56, 9.95], [7.14, 5.04, 3.78], [8.45, 11.06, 1.82], [6.0, 8.37, 6.87]]}}, "density": {"method": "The volume that VASP's r²SCAN+rVV10 gave after the learned potential's quench.", "known_error": "It was 4% from the measured density (root mean square) in 45 oxide glasses and dense films.", "g_per_cm3": 5.17}, "thermal_conductivity": {"method": "Calculated by the harmonic theory of Allen and Feldman, in r²SCAN+rVV10 without spin, by our plane-wave PAW DFT code. That relaxed the cell's atoms again at its volume, to 0.003 eV/Å, and found its force constants by perturbation theory, at 500 eV and Γ. They were interpolated to 4×4×4 wavevectors, with the long-ranged forces of the Born charges. A mode's diffusivity sums its couplings to the others by the heat flux, and we gave that sum's delta function a Gaussian's standard deviation of 1.1 meV, which is four spacings of the lower half of the modes. The modes have Bose–Einstein statistics, and the structure is frozen at every temperature. Anharmonicity, the long free paths of sound waves, any electrons' heat and a film's interfaces are left out.", "known_error": "It usually reads low, and it failed its check on films. For about 55 bulk oxide glasses at room temperature, it gave a median 0.8 of the measured value, and 0.65 to 1.1 for eight in ten. About a quarter of those were measured as diffusivities, which we multiplied by our own heat capacities. For 19 oxide and nitride films the median was 0.8 too, but that range was 0.5 to 1.6, and it predicted the changes between one laboratory's films no better than assuming none. In–Zn and In–Ga–Zn oxides read 0.45 to 0.75, and no oxide of Hf or Zr could be checked. Other temperatures are nearly unchecked, and the cold values can be much lower still, as Si₃N₄'s was at 100 K.", "at_300_k_w_per_m_k": 0.653, "along_x_y_and_z_at_300_k_w_per_m_k": [0.689, 0.611, 0.658], "by_temperature_w_per_m_k": {"100 K": 0.326, "150 K": 0.449, "200 K": 0.54, "250 K": 0.605, "300 K": 0.653, "400 K": 0.713, "500 K": 0.747, "600 K": 0.768}}, "dielectric_response": {"method": "Perturbation theory in r²SCAN+rVV10 by our DFT code, on a shifted 2×2×2 mesh, with the ions' part from the harmonic modes at Γ. One soft mode can dominate that part in a cell.", "known_error": "These weren't themselves checked against measurements. In 356 oxide cells both constants were a median 2% above those of a method in VASP, whose static constant erred by about 25% against measured oxides. That one was 1.6 to 1.8 times too high for five of nine films with much La or Zr, and only 0.4 to 0.6 of the four highest measured constants, those of Nb₂O₅, SrTa₂O₆, LaLuO₃ and a bismuth borate.", "electronic_dielectric_constant": 3.65, "static_dielectric_constant": 16.6, "mean_born_charges_e": {"Al": 2.55, "Ba": 2.73, "Hf": 4.32, "La": 3.87, "N": -2.59, "O": -2.18}}, "run_times": ["r²SCAN+rVV10 relaxation, perturbation theory with a field and Allen–Feldman sums in our DFT code (100 atoms): 573 s on 16 vCPUs (AMD EPYC)."]}